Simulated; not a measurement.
{"step": "Mo(CH3)Cl4* + H* → MoCl4* + CH4*", "face": "Mo(111)", "about": "Part of a network of reactions for the thermal atomic layer deposition of Mo on itself. The slab was cut from the crystal at rev-vdW-DF2's lattice (a = 3.149 Å), and is 9.7 Å thick, with its lowest 50% of atoms held. In rev-vdW-DF2 its surface energy is 8% above that of the lowest face that was tried, (110). In rev-vdW-DF2's tests of this slab with Cl, CO and an adatom, a finer k-mesh than the energies' moved an energy of adsorption by up to 0.03 eV (1.5%), a wider cell (where the site was the same) by 0.010 eV (0.6%), and more held layers by 0.06 eV (3.7%), where the percentages are of those energies' mean size.", "method": "Plane-wave PAW DFT in our DFT code. rev-vdW-DF2 made the structures and vibrations, from starts that learned potentials proposed, and r²SCAN+rVV10, optB88-vdW and RPBE are single points on those structures. optB88-vdW is close kin to rev-vdW-DF2, so their agreement shows little, and RPBE has no dispersion, so it binds large fragments too weakly. A star marks what is adsorbed. Each fragment is alone in its cell on a clean face, where a film that grows is crowded and rough. Energies are electronic, with no zero-point energy unless they say so. The slab is Mo84, with its lowest 42 atoms held, in a cell of 1.20 nm² by 27.5 Å, with a dipole correction. Its k-mesh is 2×2 shifted for structures and 3×3 shifted for energies, which are extrapolated from a Gaussian smearing of 0.2 eV. Each energy had a search for lower electronic states. rev-vdW-DF2's also tested for a magnet, and the other methods have spin only where it found one. Wavenumbers are with the slab held still, so by the reduced mass the stretch of a bond to one of its atoms is too low, by up to about half where that atom is much the lighter. Reactants and products are each at their lowest found, and apart, from runs that aren't among those timed here. For a metal complex that any cycle doses, a whole silane, H2, O2, O3 and N2O, that is only among the forms in which it lands from the gas. Atoms count as bonded within 1.22 times the sum of their covalent radii plus 0.1 Å, and hollows of different stacking aren't told apart.", "search": "The learned potential PET-MAD began 36 scans and 80 guesses with the bonds half made, and refined the lowest. Another learned potential climbed from 32 copies of the lowest tops. DFT tried 1 of the lowest paths, and a lower one may exist. Moves between sites and conformers are taken to be faster than the step. One calculator jumped between all these structures, which is the likely cause of any warning on its trajectory's energy.", "known_errors": ["Against 15 barriers of small molecules on Ru, Rh, Ir and NiAl, derived from measurements (three are those of functionals that match molecular beams, one of them RPBE), the mean absolute error was 0.41 eV (46% of the mean size) in rev-vdW-DF2, 0.50 (55%) in r²SCAN+rVV10, 0.35 (39%) in optB88-vdW and 0.16 (18%) in RPBE. On average rev-vdW-DF2 put the 7 from the gas 0.56 eV (77%) too low, the 5 splittings on the surface 0.29 eV (31%) too low and the 3 recombinations 0.28 eV (22%) too high. In rev-vdW-DF2, 29 differences between them of over 0.2 eV (0.87 on average) were 58% off, and 86% had the right sign. So rev-vdW-DF2 missed our pass mark (0.2 eV and 25%, with differences under 50% off and 85% right in sign). RPBE met it. Trends between faces are barely tested. No measured case had a halogen, a precursor or a large ligand, or was on Mo or a silicide.", "In all 26 whole reactions that were checked against tabulated enthalpies (of metal halides, carbonyls and RuO₄), all four methods put the way from the gaseous precursor to the film too far uphill, by a mean 1.6 to 1.9 eV a molecule (47% to 57% of the mean size). Their spread doesn't show this error, and how it's shared among the steps is unknown.", "A random 162 steps were searched again on PET-MAD alone, about three times as hard and from another seed. In rev-vdW-DF2 its top was over 0.1 eV lower (about 14% of a typical barrier) in 24, and that much higher in 11. Only 10 of the lower ones were converged saddles that lead to the products, and those were at most 0.5 eV lower.", "As a test of the program alone, VASP made r²SCAN+rVV10 single points on the same structures for 1099 steps of smaller fragments without spin. Its barriers differed from our DFT code's by a mean 0.004 eV (0.6% of their mean size), and by at most 0.03."], "outcome": "On the lowest proposed path DFT couldn't converge this step's saddle, so the barrier is only an estimate, which may be too high or too low. The top is no stationary point: DFT relaxed it with its reacting coordinates held where PET-MAD's path was highest, and with springs on any other bond within the adsorbate that was about to part. ", "reaction_energy_eV": {"rev-vdW-DF2": 0.45, "r²SCAN+rVV10": 0.56, "optB88-vdW": 0.3, "RPBE": 0.09, "range": "0.47 eV, 134% of their mean size (0.26 eV without RPBE)", "signs": "agree"}, "in_rev-vdW-DF2": {"apart": {"Mo(CH3)Cl4*": "Mo to 6 Mo; Cl to 1 Mo (×2); Cl to 2 Mo (×2)", "H*": "H to 2 Mo", "MoCl4*": "Mo to 4 Mo; Cl to 1 Mo (×3); Cl to 3 Mo", "CH4*": "no bond to the slab"}, "at_the_top": {"bonds_to_the_slab_Å": {"Mo1–Mo(s)": [2.52, 2.79, 2.95, 2.95, 3.08, 3.08, 3.46], "Cl6–Mo(s)": [2.38], "Cl7–Mo(s)": [2.38], "Cl8–Mo(s)": [2.42, 2.66, 2.78], "Cl9–Mo(s)": [2.41, 2.67, 2.76], "H10–Mo(s)": [1.84, 2.07]}, "own_bonds_Å": {"Mo1–C2": 2.28, "Mo1–Cl6": 2.59, "Mo1–Cl7": 2.58, "Mo1–Cl8": 2.88, "Mo1–Cl9": 2.88}, "bader_charge_e": -2.21, "bader_charges_e": {"Mo1": 0.76, "C2": -0.29, "Cl6": -0.56, "Cl7": -0.56, "Cl8": -0.57, "Cl9": -0.58}, "work_function_eV": {"clean": 4.27, "with_it": 4.74}, "d_band_centre_of_the_bonded_atoms_when_clean_eV": -0.16, "largest_move_of_a_slab_atom_Å": 0.19, "wavenumbers_cm-1": "140i 100i 56 69 81 87 135 136 160 162 172 205 242 272 284 290 328 348 399 425 688 714 830 1155 1384 1391 1422 2933 3019 3030", "structure_Å": "Mo1 0.00 0.00 1.21; C2 1.27 -0.25 3.10; H3 1.15 0.68 3.67; H4 0.80 -1.07 3.67; H5 2.33 -0.46 2.96; Cl6 -1.76 -1.40 2.49; Cl7 -1.09 1.97 2.49; Cl8 1.21 -2.58 1.58; Cl9 2.10 1.93 1.57; H10 3.78 -0.71 1.16; Mo(s) -0.35 0.07 -1.55; Mo(s) -2.84 0.54 -0.68; Mo(s) 0.46 -2.36 -0.71; Mo(s) 1.31 2.02 -0.70; Mo(s) -1.24 2.46 0.17; Mo(s) 2.26 -0.43 0.16; Mo(s) -2.07 -1.83 0.17; Mo(s) 1.38 -4.76 0.05; Mo(s) 3.07 3.90 0.05; Mo(s) 4.75 -0.91 -0.66"}}, "notes": ["Past the top further bonds part, to give MoCl* + CH4* + 3 Cl*, so the path doesn't end at the equation's products, and any backward rate follows only from detailed balance. ", "In rev-vdW-DF2, r²SCAN+rVV10, optB88-vdW the top lies below the reactants or the products, so the barrier is only the rise to the higher of those."], "notes_on_the_results": {"doubts": ["The minimum just before the top, with the reactants side by side, lies 0.10 eV below them apart, so the barrier from there is that much higher."]}, "run_times": ["a search for a fragment's poses with the learned potential PET-MAD (93 atoms): 842 s on 16 vCPUs (Intel Xeon).", "a search for a step's saddles with the learned potential PET-MAD (94 atoms): 3,162 s on 16 vCPUs (AMD EPYC).", "rev-vdW-DF2 search for a saddle and its ends in our DFT code, with the learned potential PET-MAD choosing the steps (94 atoms): 9,454 s on 16 vCPUs (Intel Xeon).", "rev-vdW-DF2 relaxation of a slab in our DFT code (84 atoms): 71 s on 16 vCPUs (Intel Xeon).", "rev-vdW-DF2 single point on a slab in our DFT code, with a search for lower electronic states, 2 runs (84 atoms): 73 to 595 s each on 16 vCPUs (AMD EPYC, Intel Xeon).", "r²SCAN+rVV10 single point on a slab in our DFT code, with a search for lower electronic states, 2 runs (84 to 94 atoms): 220 to 349 s each on 16 vCPUs (AMD EPYC).", "optB88-vdW single point on a slab in our DFT code, with a search for lower electronic states, 2 runs (84 to 94 atoms): 70 to 231 s each on 16 vCPUs (AMD EPYC, Intel Xeon).", "RPBE single point on a slab in our DFT code, with a search for lower electronic states, 2 runs (84 to 94 atoms): 80 to 256 s each on 16 vCPUs (AMD EPYC, Intel Xeon).", "searches for saddles and their ends with a learned potential, and not DFT (94 atoms): 45 s on one shared H100.", "a run of our DFT code that needed more memory (94 atoms): 607 s on 16 vCPUs (AMD EPYC).", "rev-vdW-DF2 single point on a slab in our DFT code, with a search for lower electronic states (94 atoms): 366 s on 32 vCPUs (AMD EPYC).", "rev-vdW-DF2 force constants of an adsorbate by finite differences in our DFT code, 2 runs (94 atoms): 840 to 1,483 s each on 16 vCPUs (AMD EPYC, Intel Xeon)."]}